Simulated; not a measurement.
{"formula": "Cu2TeBr", "space_group": "P4mm", "property": "orbital make-up of the electronic states", "method": {"name": "r²SCAN+rVV10, with Löwdin's projections of the states", "program": "our DFT code", "known_error": "In our tests on 61 crystals, our DFT code and VASP agreed within 0.05 eV on a centre and 1 point on a share nine times in ten, but another choice of orbitals often changes a share by 10 to 60% of itself, and typically moves a centre by 0.1 eV, or by 0.3 for an early metal's d and 0.7 for a metal's p."}, "notes": ["Our DFT code projects the states on free atoms' orbitals, made orthogonal by Löwdin's method, and our own script averages over energy, so counts and shares are approximate.", "A shell's centre is the mean energy of the middle 80% of its filled states, over all its element's atoms, and its marks are the means around their 10% and 90% points. Its count includes its share of the bonds, so a formally empty shell has one too.", "Energies are from the Fermi level, and states are counted down to −12 eV, or −17 for Te 5s, Te 5p and Br 4p. A shell may have gaps between its marks, so its centre is a mean and needn't be a level. Weight in a distant band can pull a mark far out, and the centre too.", "Densities of states are of both spins, and are converged to about 5%, except beside narrow peaks and in dips. Those at the Fermi level are averaged over about 0.1 eV, so beside a steep edge they take in its tail.", "The rest of the states lies in shells that aren't named, such as most elements' outer s, or in no orbital, as between the atoms. Most metals' empty p shells aren't projected on, so their neighbours' counts and shares take in part of that weight.", "These states are calculated without spin–orbit coupling, which would split Br 4p and Te 5p.", "The remaining notes are on the crystal's structure and ground state.", "r²SCAN binds monovalent Cu in halides too weakly against divalent Cu and the metal, by 0.3 to 0.5 eV for each Cu atom in our tests against measurement. So it makes the real CuCl, CuBr and CuI unstable, and halides with less Cu too stable."], "values": {"filled_shells": {"Cu 3d": {"electrons_per_atom": 9.8, "centre_eV": -2.66, "lower_mark_eV": -4.2, "upper_mark_eV": -1.4}, "Te 5s": {"electrons_per_atom": 1.9, "centre_eV": -11.58, "lower_mark_eV": -12.4, "upper_mark_eV": -6.4}, "Te 5p": {"electrons_per_atom": 4.4, "centre_eV": -3.2, "lower_mark_eV": -5.5, "upper_mark_eV": -0.7}, "Br 4p": {"electrons_per_atom": 5.5, "centre_eV": -4.35, "lower_mark_eV": -5.9, "upper_mark_eV": -1.4}}, "states_at_the_fermi_level_per_eV_per_atom": 0.28, "mean_states_per_eV_per_atom_in_ranges_from_the_fermi_level": {"−1.5 to 0 eV": 0.75, "−0.3 to 0 eV": 0.29, "0 to 0.3 eV": 0.31, "0 to 1.5 eV": 0.17}, "shares_at_the_fermi_level_percent": {"Te 5p": 58, "Cu 3d": 29, "Br 4p": 7, "Te 5s": 1, "the rest": 5}, "states_at_the_fermi_level_per_eV_per_atom_of_its_element": {"Cu 3d": 0.16, "Te 5s": 0.012, "Te 5p": 0.66, "Br 4p": 0.074}}, "structure": {"cell": {"a": 3.765, "c": 6.452}, "sites": [["Cu", "2c", 0.5, 0, 0], ["Te", "1a", 0, 0, 0.2668], ["Br", "1b", 0.5, 0.5, 0.732]], "relaxed_in": "r²SCAN+rVV10", "starting_structure": "a calculated one from the Alexandria database"}, "ground_state": {"method": "r²SCAN+rVV10", "program": "our DFT code", "energy_above_hull_meV_per_atom": 19, "magnetic_order": "none"}, "notes_on_the_results": {"notes": ["Within 1.5 eV of the Fermi level the density of states, per eV and atom and averaged over about 0.1 eV, is highest (2.15) at the lower end of that range. Within 1.5 eV of the Fermi level it is lowest (0.000) at +1.40 eV."]}, "run_times": {"this_property": ["Our DFT code, r²SCAN+rVV10 single point with density of states (4 atoms, 600 k-points, 2,890-point k-mesh for the density of states): 52 s on 4 vCPUs (Intel Xeon)."]}}